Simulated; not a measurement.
{"formula": "Y6BiSb5", "space_group": "C2/m", "property": "plasma frequency and Fermi velocity", "method": {"name": "r²SCAN+rVV10", "program": "The DFT code and BoltzTraP2 26.3.1", "known_error": "In our tests on 28 metals, its plasma frequencies missed the measured ones by 13% in the median and were mostly too high, most of all in the magnets Fe and FeSn, at 1.7 and 2.6 times the measured."}, "notes": ["BoltzTraP2 interpolated the bands from 165 irreducible k-points. The sums over the Fermi surface are at 300 K, without spin–orbit coupling. The plasma frequency is Drude's, unscreened. All electrons are taken to have one mean free path λ, which isn't calculated. Correlations that make electrons heavier are left out."], "structure": {"cell": {"a": 7.595, "b": 13.151, "c": 7.598, "beta": 109.44}, "sites": [["Y", "4i", 0.2528, 0, 0.7488], ["Y", "8j", 0.2477, 0.3317, 0.7481], ["Bi", "2a", 0, 0, 0], ["Sb", "2d", 0, 0.5, 0.5], ["Sb", "4g", 0, 0.3332, 0], ["Sb", "4h", 0, 0.1656, 0.5]], "relaxed_in": "r²SCAN+rVV10", "starting_structure": "a calculated one from the Alexandria database"}, "values": {"plasma_frequency_eV": 2.19, "rms_fermi_velocity_1e5_m_per_s": 6.98, "resistivity_times_mean_free_path_1e-16_ohm_m2": 72.7, "lowest_plasma_frequency_eV": 2.18, "highest_plasma_frequency_eV": 2.21, "resistivity_times_mean_free_path_along_best_axis_1e-16_ohm_m2": 71.4, "resistivity_times_mean_free_path_along_worst_axis_1e-16_ohm_m2": 74.1}, "ground_state": {"method": "r²SCAN+rVV10", "program": "dft", "energy_above_hull_meV_per_atom": 0, "magnetic_order": "none"}, "notes_on_the_results": {"notes": ["The plasma frequency is 2.21 eV at 4° from c, 2.19 at 4° from the normal to the bc plane and 2.18 along b, with a root mean square of 2.19. On their own k-mesh, these sums have 0.11 states per eV and atom at the Fermi level.", "The resistivity times λ is 71.4 × 10⁻¹⁶ Ω m² along c, 72.8 normal to the bc plane and 74.1 along b, with a harmonic mean of 72.7."]}, "run_times": {"this_property": ["r²SCAN+rVV10 single point with band energies, 3 runs (12 atoms, 135 k-points): from 13 s (bands at 68 k-points) to 41 s (bands at 320 k-points) on 16 vCPUs (AMD EPYC), summing to 75 s.", "BoltzTraP2, band interpolation and Boltzmann transport, 2 runs (12 atoms, 6 bands): 6 s (68 irreducible k-points) and 7 s (165 irreducible k-points) on 4 vCPUs (AMD EPYC).", "Together these used 21 vCPU-minutes."]}}